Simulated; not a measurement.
{"formula": "RbLiZnO2", "space_group": "I-4m2", "property": "relaxed structure and formation energy", "method": {"name": "r²SCAN", "program": "dft", "known_error": "On oxides and halides in our tests, it missed measured formation enthalpies by 0.07 eV per atom and volumes by 1% on average. Its competing phases and elements may have used any of our builds. Put on one zero, their energies agreed within 0.13 meV per atom in nine of ten, but about one magnetic run in fifty ended in another state."}, "notes": ["A learned potential took the relaxation's first steps, and DFT finished it. No distortion of lower symmetry was looked for, except any that an order of spins or orbitals brings, so the crystal may be unstable against one.", "The hull is built from a list of measured and predicted phases of these elements, in the same method. Most of those were relaxed by a learned potential and then loosely by DFT, which in a few left the potential's cell as it was.", "The formation energy is relative to bcc Rb, bcc Li, hcp Zn and O₂ molecules.", "The gap in r²SCAN is typically 20 to 30% too narrow, by our tests."], "structure": {"cell": {"a": 3.488, "c": 11.495}, "sites": [["Rb", "2a", 0, 0, 0], ["Li", "2c", 0, 0.5, 0.25], ["Zn", "2d", 0, 0.5, 0.75], ["O", "4e", 0, 0, 0.3322]], "relaxed_in": "r²SCAN", "before_relaxation": {"source": "a calculated one, made by putting other elements into a structure from the Materials Project or the Crystallography Open Database and relaxing it with the learned potential PET-OMat", "space_group": "I-4m2", "cell": {"a": 3.548, "c": 11.736}, "sites": [["Rb", "2a", 0, 0, 0], ["Li", "2c", 0, 0.5, 0.25], ["Zn", "2d", 0, 0.5, 0.75], ["O", "4e", 0, 0, 0.3323]]}}, "values": {"formation_energy_eV_per_atom": -1.682, "energy_above_hull_meV_per_atom": 0, "cohesive_energy_eV_per_atom": 3.58, "band_gap_eV": 2.87, "gap_is_direct": false, "least_direct_gap_eV": 2.95, "density_g_per_cm3": 4.51, "volume_Å3_per_atom": 13.99, "magnetic_order": "none", "dimensions_of_bonding": 3, "is_polar": false, "nearest_neighbours_Å": {"Li–O": 1.98, "Zn–O": 1.98, "Rb–O": 3.13}, "neighbours": {"Rb": "8 O at 3.13 Å [RbO₈ cube]", "Li": "4 O at 1.98 Å and 4 Zn at 2.47 Å [LiO₄ tetrahedron, angles 103 to 123°]", "Zn": "4 O at 1.98 Å and 4 Li at 2.47 Å [ZnO₄ tetrahedron, angles 103 to 123°]", "O": "2 Li at 1.98 Å, 2 Zn at 1.98 Å and 4 Rb at 3.13 Å"}, "shortest_distances_of_other_pairs_Å": {"Rb–Li": 3.36, "Rb–Zn": 3.36, "Rb–Rb": 3.49, "Li–Li": 3.49, "Zn–Zn": 3.49}, "lowest_mixture_of_other_formulas": [{"formula": "Rb2ZnO2", "space_group": "P2_1/c", "share_of_atoms": 0.375, "formation_energy_eV_per_atom": -1.429, "structure_is_from": "the Materials Project"}, {"formula": "RbLiZn2O3", "space_group": "P4_2/mnm", "share_of_atoms": 0.35, "formation_energy_eV_per_atom": -1.685, "structure_is_from": "the Materials Project"}, {"formula": "Li6ZnO4", "space_group": "P4_2/nmc", "share_of_atoms": 0.275, "formation_energy_eV_per_atom": -1.94, "structure_is_from": "the Materials Project"}], "energy_above_that_mixture_meV_per_atom": -23}, "notes_on_the_results": {"notes": ["Through its 4 O, Li shares edges with 4 Zn, and corners with 4 Li (Li–O–Li 123°). Through its 4 O, Zn shares edges with 4 Li, and corners with 4 Zn (Zn–O–Zn 123°). That count leaves out Rb.", "Another structure of this formula, one from OQMD in space group C2/m, lies 2 meV per atom below the crystal, which counts as a tie, and its volume is about 2% smaller.", "No moments survive from a start with parallel spins.", "The band gap is indirect, from a point near k = (0.12, 0.12, 0) to Γ. The least direct gap lies at Γ. Here k is in the reciprocal axes of the conventional cell."]}, "run_times": {"relaxation_and_ground_state": ["The learned potential PET-MAD, first guess at the structure, which DFT may not use (5 atoms): 9 s on 4 vCPUs (Intel Xeon).", "r²SCAN single point, 2 runs (5 atoms): 5 s (147 k-points, spin-polarised) and 5 s (512 k-points) on 4 vCPUs (AMD EPYC).", "r²SCAN relaxation (5 atoms, 147 k-points, 5 steps): 5 s on 4 vCPUs (AMD EPYC).", "r²SCAN single point with band energies, 2 runs (5 atoms, 147 k-points): 4 s (bands at 12 k-points) and 6 s (bands at 88 k-points) on 4 vCPUs (AMD EPYC).", "Together these used 2.3 vCPU-minutes."]}}